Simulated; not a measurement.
{"formula": "Li2EuSiO4", "space_group": "P3_121", "property": "band gap", "method": {"name": "HSE06, without phonons or spin–orbit coupling", "program": "our DFT code", "known_error": "In our tests on three rock-salt chalcogenides of divalent europium, HSE06's gap was 1 to 1.5 eV narrower than the measured one, and we have no test on its other compounds."}, "notes": ["With divalent europium this gap depends on the code: VASP's is usually about 0.3 eV narrower than our DFT code's.", "HSE06 with spin–orbit coupling isn't set up here for magnets.", "The remaining notes are on the crystal's structure and ground state.", "r²SCAN can make the volume of a compound of divalent Eu 5% too small.", "r²SCAN puts europium's filled 4f states too high, so the real gap may be much wider than r²SCAN's.", "r²SCAN can choose the wrong magnetic order, or give one to a crystal that really has none."], "structure": {"cell": {"a": 5.005, "c": 12.415}, "sites": [["Li", "6c", 0.0721, 0.4071, 0.4208], ["Eu", "3a", 0.4186, 0, "1/3"], ["Si", "3b", 0.2786, 0, "5/6"], ["O", "6c", 0.035, 0.4869, 0.0601], ["O", "6c", 0.0674, 0.7596, 0.4965]], "relaxed_in": "r²SCAN", "starting_structure": "a calculated one from the Materials Project"}, "values": {"band_gap_eV": 2.4, "gap_type": "direct", "valence_top_at": "Γ", "conduction_bottom_at": "Γ", "least_direct_gap_eV": 2.4, "band_gap_with_spin_orbit_eV": null}, "ground_state": {"method": "r²SCAN", "program": "our DFT code", "energy_above_hull_meV_per_atom": 0, "band_gap_eV": 0.28, "magnetic_order": "ferromagnetic"}, "notes_on_the_results": {"notes": ["Both edges belong to the majority spin."]}, "run_times": {"this_property": ["Our DFT code, HSE06 single point with band energies (24 atoms, 36 k-points, bands at 3 k-points, spin-polarised): 86 s on 16 vCPUs (AMD EPYC)."]}}